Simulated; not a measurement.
{"formula": "Rb2CaCe2S6", "space_group": "C2/m", "property": "electric field gradients and quadrupole couplings", "method": {"name": "r²SCAN+rVV10", "program": "dft", "known_error": "In our tests on 74 crystals, 83 quadrupole couplings of various elements lay typically 10% from the measured ones, and within 25% four times in five, though small ones can be far off."}, "notes": ["The gradients are for atoms at rest. Vzz is the tensor's principal value of largest size. A coupling is the size of eQVzz/h, for the isotope's tabulated quadrupole moment Q (Stone, IAEA, INDC(NDS)-0833, 2021). A site's number counts its element's sites in the structure's order.", "Spin–orbit coupling is left out, which can move the gradients at and beside Ce. In our tests it moved some heavy elements' by next to nothing, and Bi's in Bi₂Se₃ by over half.", "The remaining notes are on the crystal's structure and ground state.", "r²SCAN leaves the 4f electron of trivalent Ce at the Fermi level, which can make an insulator a metal. A partly filled 4f shell has several states in r²SCAN, and a calculation can end in one that is up to 0.1 eV per atom above the lowest.", "The gap in r²SCAN+rVV10 is typically 20 to 30% too narrow, by our tests."], "caution": "The crystal's structure or ground state is in some doubt; see the notes after the results.", "values": {"sites": {"Rb": {"Vzz_1e21_V_per_m2": -5.1, "asymmetry": 0.21, "Vzz_axis": "at 43° to its shortest bond (to S)", "isotope": "87Rb", "quadrupole_coupling_size_MHz": 16.5, "highest_NQR_line_MHz": 8.29}, "Ca": {"Vzz_1e21_V_per_m2": 1.41, "asymmetry": 0.38, "isotope": "43Ca", "quadrupole_coupling_size_MHz": 1.39, "highest_NQR_line_MHz": 0.293}, "Ce": {"Vzz_1e21_V_per_m2": 7.6, "asymmetry": 0.06}, "S1": {"Vzz_1e21_V_per_m2": 0.45, "asymmetry": 0.2, "isotope": "33S", "quadrupole_coupling_size_MHz": 0.754, "highest_NQR_line_MHz": 0.379}, "S2": {"Vzz_1e21_V_per_m2": 0.34, "asymmetry": 0.5, "isotope": "33S", "quadrupole_coupling_size_MHz": 0.572, "highest_NQR_line_MHz": 0.298}}}, "structure": {"cell": {"a": 7.063, "b": 12.294, "c": 8.006, "beta": 106.36}, "sites": [["Rb", "4g", 0, 0.1619, 0], ["Ca", "2c", 0, 0, 0.5], ["Ce", "4h", 0, 0.3343, 0.5], ["S", "4i", 0.2838, 0, 0.3108], ["S", "8j", 0.2323, 0.1747, 0.6887]], "relaxed_in": "r²SCAN+rVV10", "starting_structure": "a calculated one from the Alexandria database"}, "ground_state": {"method": "r²SCAN+rVV10", "program": "dft", "energy_above_hull_meV_per_atom": 46, "magnetic_order": "none"}, "notes_on_the_results": {"notes": ["The remaining notes are on the crystal's structure and ground state.", "Its Ce comes out tetravalent, with no moment, which is doubtful in a compound without N, O, F or Cl: in our tests Ce was trivalent in all 30 such compounds that had a gap and a measured structure, though most of their formulas ask for that. So the real crystal, if it exists, may have moments on Ce, and then a narrower gap or none, whatever the method's usual error."]}, "run_times": {"this_property": ["r²SCAN+rVV10 single point with electric field gradients (11 atoms, 108 k-points): 34 s on 16 vCPUs (Intel Xeon)."]}}